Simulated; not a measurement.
{"formula": "CaAg2F6", "space_group": "P-1", "property": "refractive index and optical absorption", "method": {"name": "r²SCAN+rVV10 by independent particles, moved to HSE06's gap, without excitons, local fields, phonons or spin–orbit coupling", "program": "dft", "known_error": "We have no test on magnets, and in our tests on 54 other crystals with direct gaps over 1.2 eV, it missed the refractive index measured below the gap by 3% on average."}, "notes": ["The onsets share the error of HSE06's gap. We have no test on such magnets, and in our tests on 44 magnetic insulators of 3d metals HSE06 missed the measured gap by 0.7 eV on average.", "The remaining notes are on the crystal's structure and ground state.", "A non-collinear magnetic order, of which none was calculated, may be lower.", "Without a U, the gap in r²SCAN+rVV10 of a compound with moments on an open d shell can be several times too narrow.", "r²SCAN+rVV10 can choose the wrong magnetic order, or give one to a crystal that really has none."], "caution": "Some of these results are doubtful; see the notes after them.", "structure": {"cell": {"a": 3.901, "b": 5.446, "c": 6.263, "alpha": 105.08, "beta": 105.42, "gamma": 97.68}, "sites": [["Ag", "2i", 0.3488, 0.3353, 0.6681], ["Ca", "1a", 0, 0, 0], ["F", "2i", 0.1332, 0.8844, 0.3377], ["F", "2i", 0.1941, 0.3868, 0.3277], ["F", "2i", 0.4683, 0.7577, 0.0144]], "relaxed_in": "r²SCAN+rVV10", "starting_structure": "a calculated one from the Alexandria database"}, "values": {"refractive_index_at_long_wavelengths": 1.78, "electronic_permittivity": 3.19, "refractive_index_at_589_nm": 1.89, "refractive_index_at_589_nm_by_polarisation": {"at 38° from b": 1.62, "at 49° from a": 1.84, "at 41° from c": 2.21}, "birefringence_at_long_wavelengths": 0.428, "birefringence_at_589_nm": 0.591, "abbe_number": 6.0, "onset_of_direct_absorption_at_1_per_μm_eV": 2.94, "onset_above_band_gap_eV": 0.09, "onset_of_direct_absorption_at_10_per_μm_eV": 3.0, "direct_absorption_at_589_nm_per_μm": 0, "efficiency_of_an_ideal_solar_cell_0.5_μm_thick_by_direct_absorption_percent": 5.2}, "ground_state": {"method": "r²SCAN+rVV10", "program": "dft", "energy_above_hull_meV_per_atom": 52, "magnetic_order": "antiferromagnetic"}, "notes_on_the_results": {"notes": ["Every transition is moved up by 1.79 eV, which makes the least direct gap 2.94 eV, as in HSE06. The band gap in HSE06 is 2.85 eV, and without phonons nothing is absorbed between the two.", "The transition across r²SCAN+rVV10's least direct gap is weak: its Kane energy 2|p|²/m is 0.04 eV, as a mean over polarisations. No transition at that point up to 3.0 eV higher has a mean Kane energy of 1 eV. But absorption is strong just above that gap, so the transition across the least direct gap doesn't describe the edge.", "The polarisations' onsets lie close together: their spread, from where one reaches 1 per μm to where all do, is 0.08 eV.", "Up to 10 eV, the mean ε₂, smoothed by 0.1 eV, has peaks of 4.9 at 3.1 eV and 3.2 at 5.6 eV.", "The mean indices, the absorption, its onsets and the efficiency are from n and k averaged over the three principal polarisations, whose permittivities are the eigenvalues of the complex tensor. The electronic permittivity is the mean of those eigenvalues in the static limit, and so needn't be the mean index squared.", "Sunlight (AM1.5G) offers 2.8 mA/cm² above the band gap of 2.85 eV, of which a film 500 nm thick on a mirror, with no reflection at its front, absorbs 2.2 by direct transitions. With only the radiative loss of a perfect absorber with that gap, a film's efficiency would be 5.2%. That is as uncertain as the absorption near the edge.", "The shift exceeds the gap that it corrects, so the strength of the absorption near the edge is uncertain. Where that absorption is strong, the index is uncertain too, even at long wavelengths. In a magnet one shift for all transitions is crude, and those within an ion's own shell, which colour many such crystals, are missing.", "The remaining notes are on the crystal's structure and ground state.", "The crystal's relaxation began in space group C2/m with 9 atoms in the primitive cell, and didn't keep that symmetry."]}, "run_times": {"this_property": ["HSE06 single point with band energies (18 atoms, 30 k-points, bands at 8 k-points, spin-polarised): 2.2 min on 16 vCPUs (Intel Xeon).", "PBEsol+U single point (18 atoms, 16 k-points, spin-polarised): 1.9 min on 4 vCPUs (Intel Xeon).", "PBEsol+U single point (18 atoms, 16 k-points, spin-polarised): 21 s on 16 vCPUs (Intel Xeon).", "PBEsol+U search for the lowest filling of the orbitals (18 atoms, 16 k-points, spin-polarised, light settings): 19 s on 4 vCPUs (Intel Xeon).", "HSE06 single point with band energies (18 atoms, 30 k-points, bands at 8 k-points, spin-polarised): 6.3 min on 16 vCPUs (Intel Xeon).", "r²SCAN+rVV10 single point with independent-particle optics, 2 runs (18 atoms, 180 k-points, spin-polarised): 3.9 min (1 k-point for the optics, 34 empty bands) and 75 min (63 empty bands, k·p interpolation between the k-points) on 4 vCPUs (Intel Xeon).", "Together these used 7.8 vCPU-hours."]}}